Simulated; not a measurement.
{"formula": "Sr3CoON2", "space_group": "P4/mmm", "property": "orbital make-up of the electronic states", "method": {"name": "r²SCAN, with Löwdin's projections of the states", "program": "our DFT code", "known_error": "In our tests on 61 crystals, our DFT code and VASP agreed within 0.05 eV on a centre and 1 point on a share nine times in ten, but another choice of orbitals often changes a share by 10 to 60% of itself, and typically moves a centre by 0.1 eV, or by 0.3 for an early metal's d and 0.7 for a metal's p."}, "notes": ["Our DFT code projects the states on free atoms' orbitals, made orthogonal by Löwdin's method, and our own script averages over energy, so counts and shares are approximate.", "A shell's centre is the mean energy of the middle 80% of its filled states, over all its element's atoms, and its marks are the means around their 10% and 90% points. Its count includes its share of the bonds, so a formally empty shell has one too.", "What a shell has below the lowest energy that is counted, as in the 2s bands of N, O and F, is left out, so its count can be short.", "Energies are from the valence-band top, and states are counted down to −12 eV. A shell may have gaps between its marks, so its centre is a mean and needn't be a level. Weight in a distant band can pull a mark far out, and the centre too.", "The shares of the highest filled and the lowest empty state are means over any states that are degenerate with them. Those within 0.3 eV can differ, since a flatter band nearby can outweigh that state.", "The rest of the states lies in shells that aren't named, such as most elements' outer s, or in no orbital, as between the atoms. Most metals' empty p shells aren't projected on, so their neighbours' counts and shares take in part of that weight.", "The empty d shell of Sr is projected on for the shares, and not for the counts.", "The d shell of Sr is wide enough to take in part of the neighbours' states, so its weight in the filled states can be too high.", "The remaining notes are on the crystal's structure and ground state.", "r²SCAN can choose the wrong magnetic order, or give one to a crystal that really has none."], "caution": "The crystal's structure or ground state is in some doubt; see the notes after the results.", "structure": {"cell": {"a": 3.778, "c": 8.894}, "sites": [["Sr", "1a", 0, 0, 0], ["Sr", "2h", 0.5, 0.5, 0.2824], ["Co", "1b", 0, 0, 0.5], ["O", "1c", 0.5, 0.5, 0], ["N", "2g", 0, 0, 0.3006]], "relaxed_in": "r²SCAN", "starting_structure": "a calculated one, made by putting other elements into a structure from the Materials Project or the Crystallography Open Database and relaxing it with the learned potential PET-OMat"}, "values": {"filled_shells": {"Co 3d": {"electrons_per_atom": 7.2, "centre_eV": -3.07, "lower_mark_eV": -4.5, "upper_mark_eV": -1.1}, "O 2p": {"electrons_per_atom": 5.4, "centre_eV": -2.72, "lower_mark_eV": -3.2, "upper_mark_eV": -2.3}, "N 2p": {"electrons_per_atom": 4.6, "centre_eV": -1.87, "lower_mark_eV": -4.0, "upper_mark_eV": -0.6}}, "shares_within_0.3_eV_of_the_valence_band_top_percent": {"N 2p": 52, "Co 3d": 29, "Sr 4d": 11, "the rest": 8}, "shares_within_0.3_eV_of_the_conduction_band_bottom_percent": {"Co 3d": 86, "Sr 4d": 6, "N 2p": 5, "the rest": 3}, "shares_of_the_highest_filled_state_percent": {"Co 3d": 46, "N 2p": 23, "Sr 4d": 4, "the rest": 28}, "shares_of_the_lowest_empty_state_percent": {"Co 3d": 86, "Sr 4d": 6, "N 2p": 4, "the rest": 4}}, "ground_state": {"method": "r²SCAN", "program": "our DFT code", "energy_above_hull_meV_per_atom": 8, "magnetic_order": "antiferromagnetic"}, "notes_on_the_results": {"notes": ["The remaining notes are on the crystal's structure and ground state.", "Without a U, the gap in r²SCAN of a compound with moments on an open d shell can be several times too narrow."]}, "run_times": {"this_property": ["Our DFT code, r²SCAN single point with density of states, 2 runs (14 atoms, 200 k-points, 960-point k-mesh for the density of states, spin-polarised): 31 to 37 s each on 16 vCPUs (AMD EPYC).", "Of these, the runs added for the analysis of the shells (methods run: r²SCAN) used 9.9 vCPU-minutes.", "Of these, the runs added for the analysis of the band edges (methods run: r²SCAN) used 8.3 vCPU-minutes.", "A calculation may also rest on runs that weren't added for it."]}}